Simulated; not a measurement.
{"fragment": "SiCl4", "formula": "SiCl4", "covered_by": "Cl*, 6 in the cell, or 6.2 a nm²", "face": "CsCl-type RuSi(110)", "about": "Part of a network of reactions for the thermal atomic layer deposition of RuSi on itself. The slab was cut from the crystal at rev-vdW-DF2's lattice (a = 2.931 Å), and is 6.3 Å thick, with its lowest 50% of atoms held and Ru and Si outermost. In rev-vdW-DF2 it had the lowest surface energy of 8 endings of 5 low-index faces that aren't polar, each in its smallest cell, at chemical potentials midway between those of the film's equilibria with its two neighbouring solids. In rev-vdW-DF2's tests of this slab with Cl, CO and an adatom, a finer k-mesh than the energies' moved an energy of adsorption by up to 0.03 eV (1.5%), a wider cell (where the site was the same) by 0.02 eV (1.1%), and more held layers by 0.04 eV (2.2%), where the percentages are of those energies' mean size. The film is taken to be this form of the crystal, though it may grow in another, or be amorphous.", "method": "Plane-wave PAW DFT in our DFT code. rev-vdW-DF2 made the structures and vibrations, from starts that learned potentials proposed, and r²SCAN+rVV10, optB88-vdW and RPBE are single points on those structures. optB88-vdW is close kin to rev-vdW-DF2, so their agreement shows little. RPBE has no dispersion, so it binds large fragments too weakly, to the slab and to each other. A star marks what is adsorbed. Energies are electronic, with no zero-point energy unless they say so. PET-MAD ran with D3 dispersion. The slab is Ru32Si32, with its lowest 32 atoms held, in a cell of 0.97 nm² by 27.5 Å, with a dipole correction. Its k-mesh is 2×2 shifted for structures and 3×3 for energies, which are extrapolated from a Gaussian smearing of 0.2 eV. Each energy had a search for lower electronic states. rev-vdW-DF2's also tested for a magnet, and the other methods have spin only where it found one. In a bond or a structure the slab's atoms are marked (s) and the layer's (l), and z is from the slab's highest atom under the layer alone. Atoms count as bonded within 1.22 times the sum of their covalent radii plus 0.1 Å, and hollows of different stacking aren't told apart. Wavenumbers are with the slab held still, so by the reduced mass the stretch of a bond to one of its atoms is too low, by up to about half where that atom is much the lighter. The layer is held still too, so the stretch of a heavy atom's bond to one of its light atoms can be several times too low. The layer's copies are spectators, and whatever the equation names is added to them. Every structure has that same count, which stay whole on the slab but are arranged anew, and its energy is taken against the layer alone, as its own search arranged it, which needn't be the lowest way. What is added can squeeze the spectators into the rest of a small cell, which can cost more than on a wide face at this coverage. Only a metal atom that is added, bare or in a complex, may bond to spectators, and not if one of its ligands is their like. Any other bond to one counts as another species, and so as another step. Whether such a layer would form, or last at a process's temperature, isn't tested here.", "the_layer_alone_in_rev-vdW-DF2": {"copies_by_their_bonds": {"Cl to 1 Ru and 1 Si": 4, "Cl to 2 Ru and 1 Si": 2}}, "known_errors": ["Against 9 binding energies of H, O and small molecules on Ru, Rh and Ir, derived from measurements, the mean absolute error was 0.33 eV (29% of the mean size) in rev-vdW-DF2, 0.49 (43%) in r²SCAN+rVV10, 0.33 (29%) in optB88-vdW and 0.29 (25%) in RPBE. In rev-vdW-DF2, all of them were too strong. RPBE's error is mostly that of NH₃ and two alkanes, which it binds too weakly or not at all. In rev-vdW-DF2, 7 differences between them of over 0.2 eV (0.61 on average) were 25% off, and 100% had the right sign. So rev-vdW-DF2 missed our pass mark (0.2 eV and 25%, with differences under 50% off and 85% right in sign). Trends between faces are barely tested. No measured case had a halogen, a precursor or a large ligand, or was on Mo or a compound.", "That check is of clean faces. Among spectators only two values were checked, water's binding among O on Ru and CO's barrier to burning among O on Rh (with 0.44 of a layer, against the measured 0.5), and the mean absolute error was 0.18 eV (20% of the mean size) in rev-vdW-DF2, 0.33 (37%) in r²SCAN+rVV10, 0.18 (21%) in optB88-vdW and 0.27 (30%) in RPBE. These are too few for a pass.", "A lower arrangement may exist. A fragment that is no step's reactant has seldom had such a start.", "Of 161 random states and tops on covered faces, a search twice as long from another seed found one lower by over 0.1 eV for 29 (18%), by 1.12 eV at most, and only a higher one for 25. It found one for 1 of the 2 that had none.", "In 14 random cases with no spin in the narrower cells, VASP's r²SCAN+rVV10 gave the saddles' heights over their two ends within 0.008 eV of this program's on average (1.0% of their mean size), and 0.04 eV at worst."], "search": "The learned potential PET-MAD relaxed 56 starts, and then 32 changes to the lowest. The starts brought the free molecule down onto the layer or into a hole in it, or took its poses from the clean face, so a lower form may lie behind a barrier. Another learned potential relaxed the lowest again. DFT relaxed 6 of the proposed structures.", "reaction": "SiCl4(g) → SiCl4*", "its_energy_eV": {"covered": {"rev-vdW-DF2": -0.33, "r²SCAN+rVV10": -0.38, "optB88-vdW": -0.45, "RPBE": 0.2, "range": "0.65 eV, 191% of their mean size (0.12 eV without RPBE)", "signs": "differ, but only by RPBE's"}, "clean": {"rev-vdW-DF2": -0.42, "r²SCAN+rVV10": -0.52, "optB88-vdW": -0.51, "RPBE": 0.4}}, "rise_from_the_clean_face_eV": {"rev-vdW-DF2": 0.09, "r²SCAN+rVV10": 0.15, "optB88-vdW": 0.05, "RPBE": -0.2, "range": "0.35 eV, 286% of their mean size (0.10 eV without RPBE)", "signs": "differ, but only by RPBE's"}, "in_rev-vdW-DF2": {"bonded": "it lies clear of the slab", "bonded_on_the_clean_face": "no bond to the slab", "bonds_to_the_slab_Å": "none, and the nearest contact is 4.50 Å", "own_bonds_Å": {"Cl1–Si2": 2.04, "Si2–Cl3": 2.04, "Si2–Cl4": 2.04, "Si2–Cl5": 2.04}, "bader_charge_e": 0.0, "bader_charges_e": {"Cl1": -0.72, "Si2": 2.87, "Cl3": -0.72, "Cl4": -0.71, "Cl5": -0.71}, "work_function_eV": {"the_layer_alone": 5.64, "with_it": 5.62}, "wavenumbers_cm-1": "7 17 24 29 35 42 139 141 206 207 208 395 582 583 594", "to_the_nearest_spectators_Å": ["Cl1–Cl(l) 3.60", "Cl4–Cl(l) 3.60", "Cl1–Cl(l) 3.62"], "structure_Å": "Cl1 0.00 0.00 4.09; Si2 1.44 0.68 5.37; Cl3 0.65 0.85 7.24; Cl4 2.10 2.51 4.75; Cl5 2.99 -0.63 5.40; Cl(l) -2.85 -0.60 1.98; Cl(l) 3.13 0.49 1.95; Cl(l) -0.41 2.90 1.97"}, "run_times": ["a search for a fragment's layers with the learned potential PET-MAD (80 atoms): 1,948 s on 16 vCPUs (AMD EPYC).", "anneals by molecular dynamics, and relaxations with a learned potential, and not DFT (70 atoms): 118 s on one shared H100.", "relaxations with a learned potential, and not DFT, 2 runs (70 to 75 atoms): 1 to 2 s each on one shared H100.", "rev-vdW-DF2 relaxation of a slab in our DFT code, 10 runs (70 to 75 atoms): 57 to 283 s each on 16 vCPUs (AMD EPYC, Intel Xeon).", "rev-vdW-DF2 single point on a slab in our DFT code, with a search for lower electronic states, 4 runs (70 to 75 atoms): 16 to 261 s each on 16 vCPUs (AMD EPYC).", "a search for a fragment's poses with the learned potential PET-MAD (69 atoms): 514 s on 16 vCPUs (AMD EPYC).", "a search for a fragment's poses among spectators with the learned potential PET-MAD (75 atoms): 174 s on 16 vCPUs (AMD EPYC).", "r²SCAN+rVV10 single point on a slab in our DFT code, with a search for lower electronic states, 2 runs (70 to 75 atoms): 97 to 100 s each on 16 vCPUs (AMD EPYC).", "optB88-vdW single point on a slab in our DFT code, with a search for lower electronic states, 2 runs (70 to 75 atoms): 42 to 110 s each on 16 vCPUs (AMD EPYC, Intel Xeon).", "RPBE single point on a slab in our DFT code, with a search for lower electronic states, 2 runs (70 to 75 atoms): 30 to 43 s each on 16 vCPUs (AMD EPYC).", "rev-vdW-DF2 force constants of an adsorbate by finite differences in our DFT code (75 atoms): 880 s on 16 vCPUs (Intel Xeon)."]}